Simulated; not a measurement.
{"formula": "Na2NpSe3", "space_group": "C2/m", "property": "magnetic ordering temperature, exchange couplings and magnons", "method": {"name": "r²SCAN linear response, with a classical Monte Carlo", "program": "The DFT code and UppASD 6.0.2", "known_error": "Our tests had too few crystals with such spins to give its error."}, "notes": ["These values belong to the calculated collinear order, which may well not be the real one, and another order would have others.", "The spins are turned slightly, with all the electrons free to relax, and the energy is mapped on E = −Σ J e·e over pairs of unit vectors, so a positive J favours parallel spins.", "The response is on a k-mesh of 32 points, with 252 empty bands and a smearing of 0.05 eV.", "The Curie–Weiss temperature is much rougher than an ordering temperature, and can have the wrong sign where couplings compete.", "With the same couplings, quantum spins S would have mean-field and Curie–Weiss temperatures (S + 1)/S times as large as these classical ones.", "The remaining notes are on the crystal's structure and ground state.", "A partly filled 5f shell has several states in r²SCAN, and a calculation can end in one that is up to 0.1 eV per atom above the lowest, with another gap and another ranking of the magnetic orders.", "The ground state's moments on neptunium are the spins alone, without the orbital moments that spin–orbit coupling brings. The real moments on neptunium, and their order, may be quite different, or they may vanish.", "r²SCAN puts the filled 5f levels of neptunium too high and the empty ones too low, so the real gap may be much wider than r²SCAN's.", "With spin–orbit coupling a gap in r²SCAN+rVV10 is usually too narrow, so it needn't be nearer the real one than the gap without.", "r²SCAN+rVV10 can choose the wrong magnetic order, or give one to a crystal that really has none."], "caution": "Some of these results are doubtful; see the notes after them.", "values": {"neel_temperature_K": null}, "structure": {"cell": {"a": 7.228, "b": 12.516, "c": 7.22, "beta": 109.56}, "sites": [["Na", "2a", 0, 0, 0], ["Na", "2d", 0, 0.5, 0.5], ["Na", "4g", 0, 0.3399, 0], ["Np", "4h", 0, 0.1673, 0.5], ["Se", "4i", 0.2264, 0, 0.7341], ["Se", "8j", 0.2452, 0.1763, 0.2664]], "relaxed_in": "r²SCAN+rVV10", "starting_structure": "a calculated one, made by putting other elements into a structure from the Materials Project or the Crystallography Open Database and relaxing it with the learned potential PET-OMat"}, "ground_state": {"method": "r²SCAN+rVV10", "program": "dft", "energy_above_hull_meV_per_atom": 0, "magnetic_order": "antiferromagnetic"}, "notes_on_the_results": {"notes": ["Because of the f moments of Np, none of the figures below is given as a value.", "In this calculation it is an insulator. Its spins are Np 3.00 μB, with what they induce around them. Spin–orbit coupling is left out, and the functional describes the f moments of Np badly, so what follows may be far from the truth.", "The chief couplings in meV, each with the first atom's number of such neighbours and how their spins lie: Np–Np +3.13 (2 at 4.16 Å, half opposed), +3.09 (1 at 4.19 Å, opposed), +0.19 (6 at 7.22 Å, 67% opposed), +0.02 (4 at 7.22 Å, 25% opposed), −0.10 (4 at 8.34 Å, opposed), +0.01 (3 at 8.34 Å, parallel).", "All of one atom's couplings add up to: Np −2.94 meV. In such a sum each counts as positive where it favours this order. The model fades them out between 7 and 14 Å, and each sum is of the faded ones, though the chief couplings are given whole. Pairs that the crystal's symmetry relates have different couplings in this order, which no Heisenberg model on a rigid lattice would give. The couplings are therefore averaged, and then add up to: Np −3.01 meV. In the model, parallel spins lie 6.6 meV per spin below this order, with the structure held.", "Cooled in UppASD, the model ends in another collinear order, 6.9 meV per spin below this order. In that state the Np–Np pairs at 4.16 Å that are opposed in this order have a mean cosine of +1.00, and the Np–Np pairs at 4.19 Å that are opposed in this order have a mean cosine of +1.00. That is for the averaged couplings. With those that were calculated, a small turn lowers this order's energy markedly, so a canted state or another order may lie lower.", "In a classical Monte Carlo (UppASD) the cooled state orders at 23 K, against 42 K in mean field. That state isn't the collinear order that was calculated. Couplings from small turns may not hold so far from the calculated order, so they suggest only that turning some spins would lower it. The Curie–Weiss temperature is +40 K for these classical spins.", "In our tests this response put near neighbours' couplings up to about 4 meV too far in favour of the order that it started from. With couplings as weak as these, that can decide whether the order is stable, and raise its temperature and its magnons' energies and speeds.", "The remaining notes are on the crystal's structure and ground state.", "The ground state's band edges weren't searched for again with spin–orbit coupling, so its gap with that may be too wide."]}, "run_times": {"this_property": ["r²SCAN single point (24 atoms, 32 k-points, spin-polarised, light settings): 3.4 min on 16 vCPUs (AMD EPYC).", "r²SCAN single point with exchange couplings (24 atoms, 32 k-points, spin-polarised): 6.2 min on 32 vCPUs (AMD EPYC).", "UppASD, classical Heisenberg Monte Carlo temperature scan with the model's ground state (4 spins and 136 couplings per cell, supercells of some thousands of spins): 23 s on 16 vCPUs (AMD EPYC).", "Together these used 4.3 vCPU-hours."]}}